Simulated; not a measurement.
{"formula": "MnIrZn2", "space_group": "I4/mmm", "property": "Mössbauer parameters", "of": {"nucleus": "193Ir"}, "method": {"name": "r²SCAN", "program": "dft", "known_error": "These runs use the DFT code's usual PAW data, as the ground state did."}, "notes": ["The hyperfine field rests on the calculated magnetic order, leaves out its orbital and dipolar parts, which can be as large, and isn't given as a value. It has hardly been tested at this nucleus, and may be several times off.", "Spin–orbit coupling is left out, which can move the gradients at and beside Ir. In our tests it moved some heavy elements' by next to nothing, and Bi's in Bi₂Se₃ by over half.", "The gradients are those of the magnetic state, whose order, uneven filling of the orbitals or slight distortion can give a site a gradient or an asymmetry that the structure's symmetry forbids.", "The remaining notes are on the crystal's structure and ground state.", "r²SCAN can give a metal moments that are too large, or that the real one lacks, and can choose the wrong order."], "structure": {"cell": {"a": 3.819, "c": 7.567}, "sites": [["Mn", "2a", 0, 0, 0], ["Ir", "2b", 0, 0, 0.5], ["Zn", "4d", 0, 0.5, 0.25]], "relaxed_in": "r²SCAN", "starting_structure": "a calculated one from the Alexandria database"}, "values": {"sites": {"Ir": {"isomer_shift_mm_per_s": -0.1, "quadrupole_splitting_mm_per_s": 0.41, "Vzz_1e21_V_per_m2": 2.65, "asymmetry": 0, "Vzz_axis": "along c", "contact_hyperfine_field_T": null}}}, "ground_state": {"method": "r²SCAN", "program": "dft", "energy_above_hull_meV_per_atom": 0, "magnetic_order": "ferromagnetic"}, "notes_on_the_results": {"notes": ["The parameters are for atoms at rest. Velocities are for the γ ray of 73 keV. The splitting has the sign of eQVzz, for the ground level's tabulated quadrupole moment Q of +751 mb (Stone, IAEA, INDC(NDS)-0833, 2021).", "At Ir the calculation gives a contact hyperfine field of −75.4 T, counted as positive along the crystal's net spin moment.", "By Löwdin's projections in the DFT code, Ir's d orbitals hold 8.52 electrons, and dxy + dx²−y² − (dxz + dyz)/2 − dz² is −0.01, with z along the axis of Vzz. These counts move charge from anions to cations, so they compare only between sites with like neighbours, and to about 0.03 electron. A positive imbalance makes Vzz more positive, but uneven p orbitals, which aren't counted, often outweigh it.", "The isomer shift is against Ir metal, from the density at the nucleus by a straight line that is fitted to the measured shifts of 7 sites. So few sites make the known error itself unsure, and five of them are complex ions, which we calculated in salts of our own choice."]}, "run_times": {"this_property": ["r²SCAN single point with electric field gradients (4 atoms, 18,000 k-points, spin-polarised): 57 s on 16 vCPUs (Intel Xeon).", "r²SCAN single point with electric field gradients on a coarser k-mesh as a check (4 atoms, 6,615 k-points, spin-polarised): 58 s on 4 vCPUs (Intel Xeon).", "r²SCAN single point (4 atoms, 3,888 k-points, spin-polarised): 46 s on 4 vCPUs (AMD EPYC).", "Together these used 22 vCPU-minutes."]}}